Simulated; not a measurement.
{"property": "adsorption energy beyond DFT", "adsorbate": "H2O", "adsorbate_name": "water", "adsorbate_formula": "H2O", "surface": "bare monoclinic HfO₂(001)", "series": ["Adsorption of the hydrides of C, N, O and F on bare monoclinic HfO₂(001), changing the element", "Adsorption of water and the alcohols, ROH, on bare monoclinic HfO₂(001), changing the group R", "Adsorption of OHx on bare monoclinic HfO₂(001), changing the number of H", "Adsorption of oxidants on bare monoclinic HfO₂(001), changing the oxidant", "Adsorption of H2O on bare HfO₂, changing its form and face", "Adsorption of H2O on monoclinic HfO₂(001), changing how the surface is ended"], "definition": "The energy of the slab with one adsorbate, less those of the relaxed clean slab and the free adsorbate, so that a negative one means binding. It has no zero-point, thermal or spin–orbit term.", "slab": "The slab was cut from the bulk crystal, with 4 trilayers, of which the lowest is held. Its back is bare and relaxed. Its cell has 64 O and 32 Hf, and one adsorbate on one side, which is 0.95 per nm².", "structures": "A value beyond DFT is from single points on r²SCAN+rVV10's lattice and structures, and not at its own minimum. The structure with the adsorbate is the lowest found in which it stays whole, from poses that learned potentials proposed. Its O is bonded to 2 Hf of the surface. It donates 1 hydrogen bond.", "methods": {"RPA": "Exact exchange and the RPA's correlation on PBEsol's orbitals, with PAW, cutoffs of 570 eV for the orbitals and 200 eV for the response, and the DFT code's own corrections for that cutoff and for the mesh. It takes the whole slab, without spin, in a cell 22 Å high, with the Γ point, and the free adsorbate in a box. rSE adds renormalised single excitations.", "the functionals": "Plane-wave PAW DFT, with a dipole correction and Gaussian smearing of 0.01 eV, extrapolated to none. r²SCAN+rVV10 relaxed the slabs at a cutoff of 570 eV with the Γ point. rev-vdW-DF2, RPBE-D3, HSE06-D3 and ωB97M-V are self-consistent single points on those structures, at 510 eV (570 for ωB97M-V). D3 is the dftd3 library's, with zero damping for RPBE and Becke–Johnson damping for HSE06. The free adsorbate is in a box, at Γ. The DFT code's cutoffs are the middle of a smooth edge, and its single points have its search for lower electronic states. The slab's runs have no spin, and that with the adsorbate was tested for a magnetic state."}, "known_errors": {"beyond DFT": "This sort of face and adsorbate is unchecked against measurements. Against 13 measured energies of small molecules on bare TiO₂, RPA+rSE erred by 0.23 eV (29%) on average, nearly all by binding too strongly, which missed our marks; RPA erred by 0.06 eV (8%) on average, which met our marks; r²SCAN+rVV10 erred by 0.14 eV (18%) in the same cases. rSE can overshoot in bonds to a metal with an empty d shell. In 76 adsorptions on covalent faces, mostly weak ones (with a median of 0.4 eV), correcting a cluster to CCSD(T) moved RPA+rSE by 0.03 eV (6%) on average, and the RPA alone lay 0.09 eV (17%) from the result. In tests of convergence alone, a finer mesh or a higher response cutoff moved the RPA by 0.01 eV (1%) on average.", "the functionals": "Against 25 measured energies of small molecules on bare MgO, TiO₂ and ZnO, r²SCAN+rVV10 passed our check. It missed them by 0.12 eV on average (20% of their mean), always binding too strongly, and changes between like cases by 0.08 eV (23%). The other methods' errors in the energies were 9% in rev-vdW-DF2, 17% in RPBE-D3, 24% in HSE06-D3 and 19% in ωB97M-V. In 76 adsorptions of molecules on silicon and, less often, its oxide and nitride, mostly weak ones, the mean differences from our values corrected to CCSD(T) were 8% (0.05 eV) for r²SCAN+rVV10, 10% for rev-vdW-DF2, 12% for ωB97M-V, 15% for RPBE-D3 and 17% for HSE06-D3. In 70 random cases, two searches that were at least as thorough as this one differed by over 0.05 eV in five (by up to 1.2 eV, or about 50%), and in a sixth only one of them found a minimum with the molecule whole. So a lower structure is missed in a few per cent or more. In 25 cases, 1.3 to 2 times the area moved the energy by 0.02 eV on average (1%), and 0.19 at most. In 27 cases on nine crystalline faces, a slab half as thick again moved it by 0.01 eV on average (1%) and 0.08 at most, but on rutile TiO₂(110) the thickness moved it by up to 0.3 eV (12%)."}, "notes": ["The energies here count from a higher, metastable form.", "In r²SCAN+rVV10 the search also met a lower product of a reaction, so the whole adsorbate is at best metastable."], "adsorption_energy_eV": {"RPA+rSE": -1.62, "RPA": -1.45, "r²SCAN+rVV10": -1.64, "rev-vdW-DF2": -1.41, "RPBE-D3": -1.13, "HSE06-D3": -1.51, "ωB97M-V": -1.61}, "agreement": "All the methods agree on the sign.", "parts_of_RPA+rSE_eV": {"without_correlation": -0.8, "RPA_correlation": -0.65, "single_excitations": -0.17}, "structure": {"about": "In Å, from the slab's nearest atom, with z along the outward normal.", "cell_ang": [[10.179, 0.0, 0.0], [0.0, 10.368, 0.0], [0.0, 0.0, 27.0]], "adsorbate": ["O 0.14 2.44 0.64", "H 0.31 1.45 0.78", "H -0.59 2.78 1.18"], "nearest_atoms_of_the_slab": ["O 0.00 0.00 0.00", "Hf 1.17 3.81 -0.89", "O -2.47 2.62 -0.30", "Hf -1.21 1.33 -1.15", "O -0.06 5.15 -0.04", "O 0.40 2.34 -2.12", "O 2.80 2.59 -0.37", "Hf 1.18 -1.31 -0.94", "O 2.45 -0.05 -1.72", "O 0.07 -0.33 -2.62"]}, "run_times": ["the RPA on PBEsol's orbitals, in the DFT code (99 atoms): 51 s on one H100.", "the RPA on PBEsol's orbitals, in the DFT code (96 atoms): 39 s on one H200.", "the RPA on PBEsol's orbitals, for the free adsorbate, in the DFT code (3 atoms): 14 s on one H200."]}